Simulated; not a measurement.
{"series": "Permittivity and gap: anatase TiO₂ with 2 M for Ti and 2 Ta for Ti in 8 formula units, in the lowest arrangement found, stress-free", "what_changes": "M", "about": "These values are gathered from the members' own records, and the series may have further members that aren't given here. A pair of members is compared in the methods that have both. The methods disagree on it if two put it in opposite orders, each by more than any stated margin, and it's otherwise too close to tell if one is within that margin. Signs are counted likewise. A percentage is null where the mean size is within the margin. Agreement between methods doesn't show that they're right.", "quantities": [{"quantity": "1000 over the mean static permittivity", "methods_and_checks": ["DFT in VASP at 0 K, in small ordered cells, from structures that the learned potential PET-MAD proposed. Each functional has its own relaxations. A ferroelectric cell's permittivity is that of one frozen domain. So a dopant or strain that makes it more polar can lower it here, and yet raise it at room temperature, by bringing the Curie point nearer. No such permittivity has a check against measurements. Of the checks against measurements that bear on such cells, r²SCAN+rVV10 passed 1 and missed 3, as the members' records say. It missed the check of changes with doping and alloying. A doped cell is one arrangement in one shape of cell, either of which can decide the sign of a change."], "members": [{"member": "Al", "note": "As the cell repeats, its added Ta and Al atoms form endless sheets of sites under 4 Å apart.", "r²SCAN+rVV10": 37.3, "PBEsol": 34.7, "LDA": 38.5}, {"member": "Ga", "note": "As the cell repeats, its added Ga and Ta atoms form endless sheets of sites under 4 Å apart.", "r²SCAN+rVV10": 33.1, "PBEsol": 30.9, "LDA": 35.5}, {"member": "In", "note": "As the cell repeats, its added In and Ta atoms form endless sheets of sites under 4 Å apart.", "r²SCAN+rVV10": 29.7, "PBEsol": 27.9, "LDA": 25.4}, {"member": "Sc", "note": "As the cell repeats, its added Sc and Ta atoms form endless sheets of sites under 4 Å apart.", "r²SCAN+rVV10": 24.2, "PBEsol": 23.2, "LDA": 19.6}], "agreement": {"margin": 0.5, "all methods": {"on_each_member's_sign": {"agree": 4, "disagree": 0}, "on_each_pair's_order": {"agree": 6, "disagree": 0}}, "PBEsol against r²SCAN+rVV10": {"on_each_member's_sign": {"agree": 4, "disagree": 0}, "on_each_pair's_order": {"agree": 6, "disagree": 0}, "mean_difference": -1.9, "mean_absolute_difference_as_percent_of_the_mean_size": 6.1, "mean_absolute_difference_in_changes_between_members_as_percent_of_their_mean_size": 12.2}, "LDA against r²SCAN+rVV10": {"on_each_member's_sign": {"agree": 4, "disagree": 0}, "on_each_pair's_order": {"agree": 6, "disagree": 0}, "mean_difference": -1.32, "mean_absolute_difference_as_percent_of_the_mean_size": 10.1, "mean_absolute_difference_in_changes_between_members_as_percent_of_their_mean_size": 62.1}}}, {"quantity": "the permittivity between fields of ±1 MV/cm along the most polarisable axis", "methods_and_checks": ["DFT in VASP at 0 K, in small ordered cells, from structures that the learned potential PET-MAD proposed. Each functional has its own relaxations. Of the checks against measurements that bear on such cells, r²SCAN+rVV10 passed none and missed 1, as the members' records say. A doped cell is one arrangement in one shape of cell, either of which can decide the sign of a change."], "members": [{"member": "Al", "note": "As the cell repeats, its added Ta and Al atoms form endless sheets of sites under 4 Å apart.", "r²SCAN+rVV10": 30.4, "PBEsol": 33.1, "LDA": 29.3}, {"member": "Ga", "note": "As the cell repeats, its added Ga and Ta atoms form endless sheets of sites under 4 Å apart.", "r²SCAN+rVV10": 36.2, "PBEsol": 39.2, "LDA": 33.5}, {"member": "In", "note": "As the cell repeats, its added In and Ta atoms form endless sheets of sites under 4 Å apart.", "r²SCAN+rVV10": 44.6, "PBEsol": 49.6, "LDA": 42.5}, {"member": "Sc", "note": "As the cell repeats, its added Sc and Ta atoms form endless sheets of sites under 4 Å apart.", "r²SCAN+rVV10": 49.4, "PBEsol": 53.3, "LDA": 46.5}], "agreement": {"margin": 1.4, "all methods": {"on_each_member's_sign": {"agree": 4, "disagree": 0}, "on_each_pair's_order": {"agree": 6, "disagree": 0}}, "PBEsol against r²SCAN+rVV10": {"on_each_member's_sign": {"agree": 4, "disagree": 0}, "on_each_pair's_order": {"agree": 6, "disagree": 0}, "mean_difference": 3.65, "mean_absolute_difference_as_percent_of_the_mean_size": 9.1, "mean_absolute_difference_in_changes_between_members_as_percent_of_their_mean_size": 11.9}, "LDA against r²SCAN+rVV10": {"on_each_member's_sign": {"agree": 4, "disagree": 0}, "on_each_pair's_order": {"agree": 6, "disagree": 0}, "mean_difference": -2.2, "mean_absolute_difference_as_percent_of_the_mean_size": 5.5, "mean_absolute_difference_in_changes_between_members_as_percent_of_their_mean_size": 9.2}}}, {"quantity": "the gap, in eV", "methods_and_checks": ["DFT in VASP at 0 K, in small ordered cells, from structures that the learned potential PET-MAD proposed. Each functional has its own relaxations, but for the hybrids and any G₀W₀, which are on the r²SCAN+rVV10 structures. Of the checks against measurements that bear on such cells, HSE06 passed 1 and missed none, as the members' records say. A doped cell is one arrangement in one shape of cell, either of which can decide the sign of a change."], "members": [{"member": "Al", "note": "As the cell repeats, its added Ta and Al atoms form endless sheets of sites under 4 Å apart.", "r²SCAN+rVV10": 2.85, "PBEsol": 2.45, "LDA": 2.44, "HSE06": 4.03, "dielectric-dependent hybrid": 4.17}, {"member": "Ga", "note": "As the cell repeats, its added Ga and Ta atoms form endless sheets of sites under 4 Å apart.", "r²SCAN+rVV10": 2.75, "PBEsol": 2.35, "LDA": 2.34, "HSE06": 3.9, "dielectric-dependent hybrid": 4.0}, {"member": "In", "note": "As the cell repeats, its added In and Ta atoms form endless sheets of sites under 4 Å apart.", "r²SCAN+rVV10": 2.66, "PBEsol": 2.3, "LDA": 2.17, "HSE06": 3.82, "dielectric-dependent hybrid": 3.98}, {"member": "Sc", "note": "As the cell repeats, its added Sc and Ta atoms form endless sheets of sites under 4 Å apart.", "r²SCAN+rVV10": 2.6, "PBEsol": 2.24, "LDA": 2.11, "HSE06": 3.76, "dielectric-dependent hybrid": 3.86}], "agreement": {"margin": 0.02, "all methods": {"on_each_member's_sign": {"agree": 4, "disagree": 0}, "on_each_pair's_order": {"agree": 5, "disagree": 0, "too_close_to_tell": 1}}, "PBEsol against r²SCAN+rVV10": {"on_each_member's_sign": {"agree": 4, "disagree": 0}, "on_each_pair's_order": {"agree": 6, "disagree": 0}, "mean_difference": -0.38, "mean_absolute_difference_as_percent_of_the_mean_size": 14.0, "mean_absolute_difference_in_changes_between_members_as_percent_of_their_mean_size": 19.0}, "LDA against r²SCAN+rVV10": {"on_each_member's_sign": {"agree": 4, "disagree": 0}, "on_each_pair's_order": {"agree": 6, "disagree": 0}, "mean_difference": -0.45, "mean_absolute_difference_as_percent_of_the_mean_size": 16.6, "mean_absolute_difference_in_changes_between_members_as_percent_of_their_mean_size": 38.1}, "HSE06 against r²SCAN+rVV10": {"on_each_member's_sign": {"agree": 4, "disagree": 0}, "on_each_pair's_order": {"agree": 6, "disagree": 0}, "mean_difference": 1.16, "mean_absolute_difference_as_percent_of_the_mean_size": 42.8, "mean_absolute_difference_in_changes_between_members_as_percent_of_their_mean_size": 10.7}, "dielectric-dependent hybrid against r²SCAN+rVV10": {"on_each_member's_sign": {"agree": 4, "disagree": 0}, "on_each_pair's_order": {"agree": 5, "disagree": 0, "too_close_to_tell": 1}, "mean_difference": 1.29, "mean_absolute_difference_as_percent_of_the_mean_size": 47.4, "mean_absolute_difference_in_changes_between_members_as_percent_of_their_mean_size": 32.1}}}]}